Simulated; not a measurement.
{"formula": "Sr2PtSnO6", "space_group": "P2_1/c", "property": "spin–orbit splittings at the band edges", "method": {"name": "r²SCAN with spin–orbit coupling", "program": "dft", "known_error": "In our tests on 11 semiconductors with no atom heavier than tellurium, r²SCAN's split-off energies were typically 5% under the measured ones (in Carrier and Wei, arXiv:cond-mat/0403409), while its gaps are usually too narrow, and its spin splittings have had only one test against measurement (Sakano et al., arXiv:1205.3005)."}, "notes": ["The bands, and so the gap, were made self-consistent with spin–orbit coupling, with no atom moved.", "The crystal has an inversion, which with time reversal keeps every level twofold, so no band's spins are split.", "Coordinates of k are in the reciprocal axes of the conventional cell.", "The remaining notes are on the crystal's structure and ground state.", "In our tests on compounds of Rh, Ir, Pd, Pt or Au with oxygen or a halogen, the gap in r²SCAN was typically 30 to 50% narrower than HSE06's, which may itself be too wide."], "structure": {"cell": {"a": 5.677, "b": 5.655, "c": 9.794, "beta": 125.27}, "sites": [["Sr", "4e", 0.2429, 0.0323, 0.7491], ["Pt", "2a", 0, 0, 0], ["Sn", "2d", 0.5, 0, 0.5], ["O", "4e", 0.1748, 0.2162, 0.462], ["O", "4e", 0.2453, 0.7132, 0.4616], ["O", "4e", 0.3209, 0.0115, 0.2483]], "relaxed_in": "r²SCAN", "starting_structure": "a calculated one from the Alexandria database"}, "values": {"r²SCAN_gap_without_the_coupling_eV": 1.17, "r²SCAN_gap_with_the_coupling_eV": 1.09, "valence_top_at": "zone-boundary point k = (0.5, 0.5, −0.5)", "conduction_bottom_at": "zone-boundary point k = (0.5, 0.5, −0.5)", "valence_spin_splitting_meV": 0, "valence_spin_splitting_coefficient_α_eV_Å": 0, "conduction_spin_splitting_meV": 0, "conduction_spin_splitting_coefficient_α_eV_Å": 0}, "ground_state": {"method": "r²SCAN", "program": "dft", "energy_above_hull_meV_per_atom": 31, "magnetic_order": "none"}, "notes_on_the_results": {"notes": ["Without the coupling, neither edge is a threefold level that lies clear of the other bands, so no split-off energy is given."]}, "run_times": {"this_property": ["r²SCAN+SOC single point with band energies (20 atoms, 36 k-points, with a search for the band edges over many further k-points): 20 s on 16 vCPUs (AMD EPYC)."]}}